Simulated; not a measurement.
{"formula": "Cs3Ge2Br7", "space_group": "I4/mmm", "property": "spin–orbit splittings at the band edges", "method": {"name": "r²SCAN with spin–orbit coupling", "program": "dft", "known_error": "In our tests on 11 semiconductors with no atom heavier than tellurium, r²SCAN's split-off energies were typically 5% under the measured ones (in Carrier and Wei, arXiv:cond-mat/0403409), while its gaps are usually too narrow, and its spin splittings have had only one test against measurement (Sakano et al., arXiv:1205.3005)."}, "notes": ["The bands, and so the gap, were made self-consistent with spin–orbit coupling, with no atom moved.", "The crystal has an inversion, which with time reversal keeps every level twofold, so no band's spins are split.", "Coordinates of k are in the reciprocal axes of the conventional cell."], "caution": "The crystal's structure or ground state is in some doubt; see the notes after the results.", "values": {"r²SCAN_gap_without_the_coupling_eV": 1.09, "r²SCAN_gap_with_the_coupling_eV": 1.02, "valence_top_at": "zone-boundary point k = (0.5, 0.5, 0)", "conduction_bottom_at": "zone-boundary point k = (0.5, 0.5, 0)", "valence_spin_splitting_meV": 0, "valence_spin_splitting_coefficient_α_eV_Å": 0, "conduction_spin_splitting_meV": 0, "conduction_spin_splitting_coefficient_α_eV_Å": 0}, "structure": {"cell": {"a": 5.484, "c": 28.688}, "sites": [["Cs", "2a", 0, 0, 0], ["Cs", "4e", 0, 0, 0.1813], ["Ge", "4e", 0, 0, 0.4019], ["Br", "2b", 0, 0, 0.5], ["Br", "4e", 0, 0, 0.3061], ["Br", "8g", 0, 0.5, 0.0951]], "relaxed_in": "r²SCAN+rVV10", "starting_structure": "a calculated one from the Alexandria database"}, "ground_state": {"method": "r²SCAN+rVV10", "program": "dft", "energy_above_hull_meV_per_atom": 9, "magnetic_order": "none"}, "notes_on_the_results": {"notes": ["Without the coupling, neither edge is a threefold level that lies clear of the other bands, so no split-off energy is given.", "The remaining notes are on the crystal's structure and ground state.", "At its size, the gap in r²SCAN+rVV10 is typically 20 to 40% too narrow, by our tests, and can be under half the real one."]}, "run_times": {"this_property": ["r²SCAN single point, 2 runs (12 atoms): 9 s (25 k-points) and 17 s (100 k-points) on 4 vCPUs (Intel Xeon).", "r²SCAN single point with band energies, 6 runs (12 atoms, 25 k-points): from 6 s (bands at 7 k-points) to 12 s (bands at 29 k-points) on 4 vCPUs (AMD EPYC), summing to 44 s.", "r²SCAN+SOC single point with band energies (12 atoms, 25 k-points, with a search for the band edges over many further k-points): 9 s on 16 vCPUs (AMD EPYC).", "Together these used 7.1 vCPU-minutes."]}}